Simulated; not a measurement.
{"formula": "Na3Zn4F12", "space_group": "Im-3", "property": "band gap", "method": {"name": "HSE06, without phonons or spin–orbit coupling", "program": "dft", "known_error": "In our tests HSE06 and r²SCAN disagreed on which magnets are half-metals, as on Co₂MnSi and Co₂FeSi, and we have no test of one spin's gap against measurement."}, "notes": ["HSE06 exaggerates a metal's splitting of the spins, and can make a half-metal of one that really has no such gap, or no moments.", "The calculation keeps the crystal's symmetry, so it could miss a gap that needs orbitals or charges to order, or atoms to pair.", "The remaining notes are on the crystal's structure and ground state.", "Without a U, r²SCAN can turn an insulating oxide or halide with moments into a metal.", "r²SCAN can give a metal moments that are too large, or that the real one lacks, and can choose the wrong order."], "caution": "The crystal's structure or ground state is in some doubt; see the notes after the results.", "structure": {"cell": {"a": 7.739}, "sites": [["Na", "6b", 0, 0.5, 0.5], ["Zn", "8c", 0.25, 0.25, 0.25], ["F", "24g", 0, 0.2139, 0.2962]], "relaxed_in": "r²SCAN", "starting_structure": "a calculated one from the Alexandria database"}, "values": {"band_gap_eV": 0.0, "gap_of_one_spin_eV": 6.98}, "ground_state": {"method": "r²SCAN", "program": "dft", "energy_above_hull_meV_per_atom": 1, "band_gap_eV": 0.0, "magnetic_order": "ferromagnetic", "kind_of_order_is_decided_in_this_method": false}, "notes_on_the_results": {"notes": ["It is a half-metal in HSE06: the majority spin has a gap of 6.98 eV, with the Fermi level about 0.4 eV above the gap's lower edge.", "In r²SCAN it isn't a half-metal.", "The remaining notes are on the crystal's structure and ground state.", "The magnetic order is undecided, since the lowest states are too close to rank with confidence."]}, "run_times": {"this_property": ["HSE06 single point with band energies (19 atoms, 4×4×4 k-mesh, bands at 2 k-points, spin-polarised): 53 s on 16 vCPUs (AMD EPYC)."]}}